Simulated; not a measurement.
{"formula": "Y4GeBiTe2", "space_group": "P2/m", "property": "orbital make-up of the electronic states", "method": {"name": "r²SCAN+rVV10, with Löwdin's projections of the states", "program": "our DFT code", "known_error": "In our tests on 61 crystals, our DFT code and VASP agreed within 0.05 eV on a centre and 1 point on a share nine times in ten, but another choice of orbitals often changes a share by 10 to 60% of itself, and typically moves a centre by 0.1 eV, or by 0.3 for an early metal's d and 0.7 for a metal's p."}, "notes": ["Our DFT code projects the states on free atoms' orbitals, made orthogonal by Löwdin's method, and our own script averages over energy, so counts and shares are approximate.", "A shell's centre is the mean energy of the middle 80% of its filled states, over all its element's atoms, and its marks are the means around their 10% and 90% points. Its count includes its share of the bonds, so a formally empty shell has one too.", "Energies are from the Fermi level, and states are counted down to −17 eV. A shell may have gaps between its marks, so its centre is a mean and needn't be a level. Weight in a distant band can pull a mark far out, and the centre too.", "Densities of states are of both spins, and are converged to about 5%, except beside narrow peaks and in dips. Those at the Fermi level are averaged over about 0.1 eV, so beside a steep edge they take in its tail.", "The rest of the states lies in shells that aren't named, such as most elements' outer s, or in no orbital, as between the atoms. Most metals' empty p shells aren't projected on, so their neighbours' counts and shares take in part of that weight.", "The d shell of Y is wide enough to take in part of the neighbours' states, so its weight in the filled states and at the Fermi level can be too high.", "These states are calculated without spin–orbit coupling, which would split Bi 6p and Te 5p."], "structure": {"cell": {"a": 7.521, "b": 4.311, "c": 7.533, "beta": 109.34}, "sites": [["Y", "2m", 0.2326, 0, 0.7621], ["Y", "2n", 0.2256, 0.5, 0.2277], ["Ge", "1a", 0, 0, 0], ["Bi", "1f", 0, 0.5, 0.5], ["Te", "1e", 0.5, 0.5, 0], ["Te", "1g", 0.5, 0, 0.5]], "relaxed_in": "r²SCAN+rVV10", "starting_structure": "a calculated one from the Alexandria database"}, "values": {"filled_shells": {"Y 4d": {"electrons_per_atom": 2.0, "centre_eV": null, "lower_mark_eV": null, "upper_mark_eV": -0.9}, "Ge 4s": {"electrons_per_atom": 1.4, "centre_eV": -8.42, "lower_mark_eV": -8.6, "upper_mark_eV": -7.5}, "Ge 4p": {"electrons_per_atom": 3.3, "centre_eV": -1.99, "lower_mark_eV": -3.5, "upper_mark_eV": -1.4}, "Bi 6s": {"electrons_per_atom": 1.6, "centre_eV": -11.42, "lower_mark_eV": -11.6, "upper_mark_eV": -11.0}, "Bi 6p": {"electrons_per_atom": 3.8, "centre_eV": -2.8, "lower_mark_eV": -4.4, "upper_mark_eV": -1.8}, "Te 5s": {"electrons_per_atom": 1.7, "centre_eV": -12.44, "lower_mark_eV": -12.9, "upper_mark_eV": -11.8}, "Te 5p": {"electrons_per_atom": 4.6, "centre_eV": -4.12, "lower_mark_eV": -5.2, "upper_mark_eV": -2.6}}, "states_at_the_fermi_level_per_eV_per_atom": 0.26, "mean_states_per_eV_per_atom_in_ranges_from_the_fermi_level": {"−1.5 to 0 eV": 0.19, "−0.3 to 0 eV": 0.22, "0 to 0.3 eV": 0.38, "0 to 1.5 eV": 0.52}, "shares_at_the_fermi_level_percent": {"Y 4d": 82, "Te 5p": 5, "Bi 6p": 4, "Ge 4p": 3, "the rest": 5}, "states_at_the_fermi_level_per_eV_per_atom_of_its_element": {"Y 4d": 0.43, "Ge 4s": 0.002, "Ge 4p": 0.072, "Bi 6s": 0.002, "Bi 6p": 0.074, "Te 5s": 0.003, "Te 5p": 0.055}}, "ground_state": {"method": "r²SCAN+rVV10", "program": "our DFT code", "energy_above_hull_meV_per_atom": 17, "magnetic_order": "none"}, "notes_on_the_results": {"notes": ["Part of Y 4d lies far down, among the s bands, which pull its lower mark down to −8.4 eV, and can pull its centre too, which comes out at −3.04 eV, so neither is given as a value.", "Within 1.5 eV of the Fermi level the density of states, per eV and atom and averaged over about 0.1 eV, is highest (0.86) at the upper end of that range. Within 1.5 eV of the Fermi level it is lowest (0.071) at −0.80 eV."]}, "run_times": {"this_property": ["Our DFT code, r²SCAN+rVV10 single point with density of states (8 atoms, 200 k-points, 1,500-point k-mesh for the density of states): 35 s on 16 vCPUs (AMD EPYC)."]}}